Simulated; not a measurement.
{"conductor": "NiSi (MnP type)", "space_group": "Pnma", "boundary": "(110) twin boundary", "disorientation_deg": 67, "guest": "B as an interstitial", "series": ["The resistance that guests add to the (110) twin boundary of NiSi (MnP type)", "The resistance that B adds to conductors' grain boundaries"], "method": "Landauer transmission at zero bias between two semi-infinite perfect crystals, from plane-wave PAW DFT in our DFT code, in r²SCAN, PBEsol and LAK (the meta-GGA of Lebeda, Aschebrock and Kümmel), all on one structure. The junction's potential comes from a slab of 277 atoms, with about 15 Å or more of each crystal, k-points that span 38 Å or more, a Gaussian smearing of 0.1 eV and no search for lower electronic states. Each crystal's potential comes from a bulk run of its own. The plane waves fade out smoothly around 480 eV in r²SCAN, 360 eV in PBEsol and 570 eV in LAK. The conductance per area, G, is averaged over the electrons' energies at 300 K, with the atoms at rest, and is summed over 470 inequivalent k-points in r²SCAN, which the program refined. With G₁ and G₂ the perfect crystals' ballistic conductances, the specific resistance is 1/G − (1/G₁ + 1/G₂)/2, a formula that takes the arriving electrons' directions to be randomised. 1 fΩ m² is 10⁻¹⁵ Ω m². Those sizes and methods are of the cell with 1.47 guests per nm². The clean boundary has the same cutoffs, in its own repeat.", "structure_found_by": "The clean boundary is flat, ordered and at 0 K. 999 trials on interatomic potentials, ranked by the learned potential PET-MAD, proposed its forms, at the crystal's own composition. r²SCAN relaxed the best in a periodic bicrystal, whose boundaries are about 13 Å apart, and this is the lowest that ended soundly, or the simplest that ties with it. It was then set between two perfect crystals at r²SCAN's lattice, which were held at the offset of that bicrystal's grains, and r²SCAN relaxed the 18 Å between them again, in a slab with about 7 Å or more of each. At 1.47 guests per nm², a learned potential proposed the guest's sites, r²SCAN relaxed 8 of them, and the lowest sound one was taken. Every cell was relaxed as a bicrystal with guests at one of its two boundaries, whose grains could part and slide, and then between perfect crystals as the clean one was. The guests are an ordered array, and not a random one. The dilute guest had no moment over 0.1 μB, so no cell has spin.", "tests": "On 15 ordered grain boundaries in 11 conductors, 25 Å of each crystal in the slab changed the resistance by at most 0.5%. Relaxing a region about 10 Å thicker around each of those boundaries changed its resistance by at most 2%. As a second code, SIESTA with TBtrans repeated 200 of our smaller ordered boundaries in PBEsol, on the same structures and by the same formula. Of those, 95 had a guest, and 183 were drawn at random. It gave no result on 2 more. Our DFT code's whole resistance differed from SIESTA's by a median 1.3%, and by at most 20%. In seven null tests, in which the guest was the host's own atom in a shaken supercell, the resistance came within 1.5% of the clean boundary's, and our margin for a real change is twice that. Without the refined run, what the guests add in the main method moved by a median 0.2% of the clean boundary's resistance, and by at most 3%, in 51 cells of 19 cases. A null test at copper's coherent twin was then 3.6% off, so without that run the margin is 7% at a boundary that reflects under a tenth.", "lab_check": "We found no usable measurement of what a known amount of an impurity adds to a boundary's resistance. On elemental metals' clean boundaries this method missed its lab check, as in earlier studies, since real polycrystals resisted up to several times as much.", "the_dilute_site": {"about": "In r²SCAN and PBEsol, on r²SCAN's structures, scaled to each method's lattice, at a fixed length and at 0 K. A negative energy favours the boundary over the guest's lowest such site in the bulk. No such energy is given in RPBE, where another form or spin state of the guest at this boundary lies over 0.05 eV below this one. In 20 tests, twice the area moved such an energy by about 0.04 eV on average (3 to 6% of the mean size), and by 0.2 eV at most. The lab check above isn't of these energies.", "sort": "an added atom", "distance_from_the_boundary's_plane_A": 3.0, "segregation_energy_eV": {"r²SCAN": -0.56, "PBEsol": -0.37}}, "by_coverage": [{"guests_per_nm2": 1.47, "guests'_spacing_along_their_rows_and_between_those_A": [8.3, 8.2], "doubts": ["Some of these results are doubtful; see the notes after them."], "results": {"r²SCAN": {"specific_resistance_fOhm_m2": 1.57, "conductance_per_fOhm_m2": 0.3104, "perfect_crystal's_ballistic_conductance_per_fOhm_m2": 0.605, "percent_of_channels_reflected": 48.7, "program's_estimate_of_the_k_sum's_error_in_the_conductance_percent": 0.6}, "PBEsol": {"specific_resistance_fOhm_m2": 1.54, "conductance_per_fOhm_m2": 0.3168, "perfect_crystal's_ballistic_conductance_per_fOhm_m2": 0.617, "percent_of_channels_reflected": 48.7, "program's_estimate_of_the_k_sum's_error_in_the_conductance_percent": 0.7}, "LAK": {"specific_resistance_fOhm_m2": 1.59, "conductance_per_fOhm_m2": 0.3068, "perfect_crystal's_ballistic_conductance_per_fOhm_m2": 0.599, "percent_of_channels_reflected": 48.8, "program's_estimate_of_the_k_sum's_error_in_the_conductance_percent": 0.7}}, "clean_boundary's_specific_resistance_fOhm_m2": {"r²SCAN": 1.17, "PBEsol": 1.15, "LAK": 1.19}, "added_resistance_fOhm_m2": {"r²SCAN": 0.4, "PBEsol": 0.39, "LAK": 0.4}, "added_as_percent_of_the_clean": {"r²SCAN": 34, "PBEsol": 34, "LAK": 34}, "agreement": "All 3 methods with a value have it raise the resistance, by 34%.", "in_r²SCAN": {"guest's_neighbours_within_1.25_times_its_shortest_bonds_A": {"Si": [2.02, 2.02, 2.15, 2.16], "Ni": [2.08, 2.11]}, "widening_over_the_clean_boundary_A": 0.1, "grains'_slide_from_the_start_A": 0.13, "largest_change_in_a_distance_under_3.5_A_from_the_start_A": 0.05, "guest's_Bader_charge_e": -1.61}, "notes_on_the_results": {"doubts": ["In r²SCAN and PBEsol and LAK this cell or the clean one lacks the second, refined self-consistent run, so their difference is less sure."]}}], "the_boundary": {"about": "In r²SCAN, for the clean boundary in the periodic bicrystal. A bond joins unlike atoms within 2.94 Å. An atom is disturbed if its neighbours lie, as a root mean square, over a tenth of the shortest bond from their places in either grain.", "lattice_constants_A": [5.111, 3.345, 5.569], "energy_J_m2": 0.647, "excess_volume_A3_per_A2": -0.05, "repeat's_area_A2": 34.0, "the_boundary's_plane_is": "a glide plane", "disturbed_atoms_per_nm2": 35.3, "net_bonds_missing_per_nm2": 0.0, "shortest_distances_A": {"bicrystal": {"Ni–Ni": 2.6, "Ni–Si": 2.25, "Si–Si": 2.5}, "bulk": {"Ni–Ni": 2.64, "Ni–Si": 2.26, "Si–Si": 2.65}}}, "structure_at_1.47_guests_per_nm2": {"guest's_place_among_the_atoms_between_counted_from_0": 34, "repeat_in_the_plane_A": [[5.5689, 6.1081, 0.0], [-5.5689, 6.1081, 0.0]], "lower_crystal": {"fills_the_heights_below_A": 3.458, "vectors_A": [[5.5689, 0.0, 0.0], [0.0, 6.1081, 0.0], [0.0, -1.8314, 2.7987]], "atoms_A": [["Ni", 2.449, 6.915, 2.78], ["Ni", -0.335, 8.072, 5.535], ["Ni", 0.345, 10.21, 6.935], ["Ni", 3.13, 9.053, 4.179], ["Si", -0.923, 7.647, 3.259], ["Si", 1.862, 7.34, 5.057], ["Si", 3.717, 9.478, 6.456], ["Si", 0.933, 9.785, 4.658]]}, "atoms_between_A": [["Si", -1.848, 5.212, 3.661], ["Si", 3.728, 5.215, 3.66], ["Ni", -5.217, 5.935, 4.141], ["Ni", 0.349, 5.935, 4.132], ["Ni", -2.437, 2.958, 4.168], ["Ni", -2.429, 9.072, 4.167], ["Si", 0.929, 9.808, 4.681], ["Si", 0.944, 3.688, 4.655], ["Si", 1.851, 7.358, 5.037], ["Si", -3.687, 7.344, 5.046], ["Ni", -0.337, 8.1, 5.526], ["Ni", -0.321, 1.98, 5.52], ["Ni", 2.455, 5.094, 5.579], ["Ni", -3.115, 5.09, 5.594], ["Si", -0.912, 5.825, 6.053], ["Si", 4.669, 5.814, 6.071], ["Si", -1.839, 3.379, 6.439], ["Si", -1.847, 9.499, 6.456], ["Ni", 0.34, 4.101, 6.938], ["Ni", 3.121, 7.23, 6.945], ["Ni", -2.395, 7.252, 6.976], ["Ni", 0.314, 10.19, 7.026], ["Si", 0.987, 1.871, 7.42], ["Si", 0.921, 7.933, 7.436], ["Si", 1.836, 5.534, 7.832], ["Si", -3.662, 5.532, 7.858], ["Ni", 5.346, 6.28, 8.238], ["Ni", 2.434, 9.386, 8.34], ["Ni", -0.34, 6.214, 8.35], ["Ni", 2.498, 3.238, 8.381], ["Si", -0.883, 3.968, 8.915], ["Si", -0.951, 10.242, 9.065], ["Si", 3.678, 7.703, 9.12], ["Si", -1.873, 7.607, 9.271], ["B", 2.704, 4.968, 9.57], ["Ni", 0.317, 8.376, 9.665], ["Ni", 0.319, 2.183, 9.73], ["Ni", -2.413, 5.357, 9.812], ["Si", 0.935, 5.979, 10.297], ["Si", -4.582, 5.966, 10.298], ["Ni", 4.271, 6.039, 10.411], ["Si", 1.942, 9.683, 10.631], ["Si", 1.819, 3.568, 10.729], ["Ni", -3.148, 7.456, 11.224], ["Ni", -0.352, 4.214, 11.249], ["Ni", 2.367, 7.487, 11.27], ["Ni", -0.152, 10.22, 11.453], ["Si", -0.993, 8.125, 11.599], ["Si", -1.029, 2.003, 11.628], ["Si", -1.845, 5.721, 12.172], ["Si", 3.727, 5.61, 12.485], ["Ni", 0.312, 6.488, 12.554], ["Ni", 0.32, 0.391, 12.564], ["Ni", -2.444, 3.476, 12.61], ["Ni", 3.069, 3.412, 12.669], ["Si", 0.993, 8.704, 13.0], ["Si", 0.924, 2.558, 13.085], ["Si", -3.824, 5.009, 13.554], ["Si", 1.684, 4.99, 13.577], ["Ni", -3.088, 7.178, 13.885], ["Ni", 2.471, 7.173, 13.901], ["Ni", -0.404, 4.285, 13.955], ["Ni", -0.393, 10.395, 13.976], ["Si", -0.925, 6.541, 14.515], ["Si", 4.653, 6.577, 14.555], ["Si", -1.902, 2.836, 14.857], ["Si", -1.881, 8.912, 14.875], ["Ni", 0.357, 8.249, 15.337], ["Ni", 0.348, 2.158, 15.386], ["Ni", 3.114, 5.111, 15.443], ["Ni", -2.455, 5.128, 15.461], ["Si", 0.915, 10.487, 15.884], ["Si", 0.904, 4.382, 15.898], ["Si", 1.865, 6.847, 16.238], ["Si", -3.704, 6.856, 16.238], ["Ni", 5.229, 6.1, 16.771], ["Ni", -0.339, 6.107, 16.776], ["Ni", 2.439, 9.081, 16.818], ["Ni", 2.444, 2.974, 16.822], ["Si", -0.934, 8.366, 17.258], ["Si", -0.948, 2.261, 17.279], ["Si", 3.715, 4.686, 17.696], ["Si", -1.855, 4.686, 17.7], ["Ni", 0.341, 10.069, 18.152], ["Ni", 0.34, 3.96, 18.162], ["Ni", -2.445, 6.94, 18.183], ["Ni", 3.121, 6.939, 18.186], ["Si", 0.935, 6.217, 18.683], ["Si", -4.638, 6.219, 18.683], ["Si", 1.859, 2.546, 19.083], ["Si", 1.86, 8.659, 19.082], ["Ni", -0.34, 7.928, 19.541], ["Ni", -0.342, 1.822, 19.55], ["Ni", 2.444, 4.815, 19.608], ["Ni", -3.127, 4.818, 19.609], ["Si", -0.923, 10.183, 20.084], ["Si", -0.927, 4.076, 20.088], ["Si", 3.716, 6.524, 20.476], ["Si", -1.853, 6.526, 20.474], ["Ni", -5.226, 5.792, 20.962], ["Ni", 0.343, 5.791, 20.961], ["Ni", 3.126, 8.773, 21.001], ["Ni", -2.441, 8.771, 20.998], ["Si", 0.929, 1.939, 21.474], ["Si", 0.927, 8.046, 21.471]], "upper_crystal": {"fills_the_heights_above_A": 21.677, "vectors_A": [[-5.5689, 0.0, 0.0], [0.0, -6.1081, 0.0], [0.0, 1.8314, 2.7987]], "atoms_A": [["Ni", -2.447, 0.83, 18.2], ["Ni", 0.338, -0.327, 20.955], ["Ni", -0.343, -2.465, 22.355], ["Ni", -3.127, -1.308, 19.599], ["Si", 0.925, 0.099, 18.679], ["Si", -1.859, 0.405, 20.476], ["Si", -3.715, -1.733, 21.876], ["Si", -0.931, -2.04, 20.078]]}}, "run_times": ["r²SCAN relaxation between two leads, in our DFT code (92 atoms): 12 s on one H200.", "r²SCAN relaxation of a bicrystal and its third vector, in our DFT code (145 atoms): 174 s on 32 vCPUs (Intel Xeon).", "r²SCAN relaxation of a bicrystal and its third vector, in our DFT code (144 atoms): 18 s on one H200.", "r²SCAN relaxation between two leads, in our DFT code (185 atoms): 25 s on one H100.", "r²SCAN transmission in our DFT code (277 atoms): 293 s on one H100.", "PBEsol transmission in our DFT code (277 atoms): 263 s on one H100.", "LAK transmission in our DFT code (277 atoms): 359 s on one H100.", "r²SCAN transmission in our DFT code (138 atoms): 1,313 s on 32 vCPUs (AMD EPYC).", "PBEsol transmission in our DFT code (138 atoms): 1,944 s on 32 vCPUs (Intel Xeon).", "LAK transmission in our DFT code (138 atoms): 4,557 s on 32 vCPUs (Intel Xeon)."]}